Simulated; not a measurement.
{"formula": "Mg2CoH5", "space_group": "P4/nmm", "property": "effective masses", "method": {"name": "r²SCAN without spin–orbit coupling or phonons, as the bare bands' conductivity masses, averaged over each edge's carriers at 300 K", "program": "The DFT code and BoltzTraP2 26.3.1", "known_error": "We have no test on the edges of a gap that may lie between d levels, whose masses depend strongly on the functional."}, "notes": ["A carrier's mass is the harmonic mean over directions.", "The distance to the next band is the least at one k-point, among the states within 0.1 eV of the edge."], "caution": "Some of these results are doubtful; see the notes after them.", "structure": {"origin_choice": 2, "cell": {"a": 4.415, "c": 6.542}, "sites": [["Mg", "2a", 0.75, 0.25, 0], ["Mg", "2b", 0.75, 0.25, 0.5], ["Co", "2c", 0.25, 0.25, 0.2422], ["H", "2c", 0.25, 0.25, 0.0062], ["H", "8j", 0.0092, 0.0092, 0.2704]], "relaxed_in": "r²SCAN", "starting_structure": "a calculated one from the Materials Project"}, "values": {"electron_mass_mₑ": 0.67, "electron_masses_by_direction_mₑ": {"in the ab plane": 0.87, "along c": 0.46}, "electron_density_of_states_mass_mₑ": 1.2, "effective_density_of_conduction_states_at_300_K_per_cm3": 3.3e+19, "conduction_bottom_at": "M", "distance_to_the_next_conduction_band_eV": 0.0, "hole_mass_mₑ": 2.2, "hole_masses_by_direction_mₑ": {"in the ab plane": 2.5, "along c": 1.8}, "hole_density_of_states_mass_mₑ": 2.6, "effective_density_of_valence_states_at_300_K_per_cm3": 1.1e+20, "valence_top_at": "Γ", "distance_to_the_next_valence_band_eV": 1.6}, "ground_state": {"method": "r²SCAN", "program": "dft", "energy_above_hull_meV_per_atom": 0, "magnetic_order": "none"}, "notes_on_the_results": {"notes": ["Two bands meet at the conduction bottom.", "The gap of these bands, 0.39 eV, is well under HSE06's with spin–orbit coupling, 1.32, but HSE06 can overstate the gaps of such compounds, so either may be the nearer.", "The remaining notes are on the crystal's structure and ground state.", "In r²SCAN, a gap as narrow as this crystal's is often half the real one, or less."]}, "run_times": {"this_property": ["r²SCAN single point with band energies, 2 runs (16 atoms, 245 k-points, bands at 50 k-points): 9 s each on 4 vCPUs (AMD EPYC).", "r²SCAN single point with band energies, 4 runs (16 atoms, 245 k-points): from 6 s to 8 s (both of those: bands at 320 k-points) on 16 vCPUs, summing to 28 s.", "BoltzTraP2, band interpolation and Boltzmann transport (16 atoms, 3 bands, 469 irreducible k-points): 18 s on 4 vCPUs (AMD EPYC).", "Together these used 9.9 vCPU-minutes."]}}